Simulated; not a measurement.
{"formula": "Sc2AsSe", "space_group": "R-3m", "property": "orbital make-up of the electronic states", "method": {"name": "r²SCAN, with Löwdin's projections of the states", "program": "our DFT code", "known_error": "In our tests on 61 crystals, our DFT code and VASP agreed within 0.05 eV on a centre and 1 point on a share nine times in ten, but another choice of orbitals often changes a share by 10 to 60% of itself, and typically moves a centre by 0.1 eV, or by 0.3 for an early metal's d and 0.7 for a metal's p."}, "notes": ["Our DFT code projects the states on free atoms' orbitals, made orthogonal by Löwdin's method, and our own script averages over energy, so counts and shares are approximate.", "A shell's centre is the mean energy of the middle 80% of its filled states, over all its element's atoms, and its marks are the means around their 10% and 90% points. Its count includes its share of the bonds, so a formally empty shell has one too.", "Energies are from the Fermi level, and states are counted down to −17 eV. A shell may have gaps between its marks, so its centre is a mean and needn't be a level. Weight in a distant band can pull a mark far out, and the centre too.", "Densities of states are of both spins, and are converged to about 5%, except beside narrow peaks and in dips. Those at the Fermi level are averaged over about 0.1 eV, so beside a steep edge they take in its tail.", "The rest of the states lies in shells that aren't named, such as most elements' outer s, or in no orbital, as between the atoms. Most metals' empty p shells aren't projected on, so their neighbours' counts and shares take in part of that weight.", "The d shell of Sc is wide enough to take in part of the neighbours' states, so its weight in the filled states and at the Fermi level can be too high.", "These states are calculated without spin–orbit coupling, which would split Se 4p."], "values": {"filled_shells": {"Sc 3d": {"electrons_per_atom": 1.9, "centre_eV": -3.29, "lower_mark_eV": null, "upper_mark_eV": -0.3}, "As 4s": {"electrons_per_atom": 1.6, "centre_eV": -11.69, "lower_mark_eV": -12.1, "upper_mark_eV": -10.8}, "As 4p": {"electrons_per_atom": 4.1, "centre_eV": -3.54, "lower_mark_eV": -5.4, "upper_mark_eV": -2.5}, "Se 4p": {"electrons_per_atom": 4.8, "centre_eV": -4.88, "lower_mark_eV": -6.1, "upper_mark_eV": -3.4}}, "states_at_the_fermi_level_per_eV_per_atom": 0.42, "mean_states_per_eV_per_atom_in_ranges_from_the_fermi_level": {"−1.5 to 0 eV": 0.17, "−0.3 to 0 eV": 0.36, "0 to 0.3 eV": 0.48, "0 to 1.5 eV": 0.94}, "shares_at_the_fermi_level_percent": {"Sc 3d": 87, "Se 4p": 4, "As 4p": 4, "the rest": 5}, "states_at_the_fermi_level_per_eV_per_atom_of_its_element": {"Sc 3d": 0.73, "As 4s": 0.004, "As 4p": 0.059, "Se 4p": 0.069}}, "structure": {"cell": {"a": 3.862, "c": 19.055}, "sites": [["Sc", "6c", 0, 0, 0.2548], ["As", "3a", 0, 0, 0], ["Se", "3b", 0, 0, 0.5]], "relaxed_in": "r²SCAN", "starting_structure": "a calculated one from the Alexandria database"}, "ground_state": {"method": "r²SCAN", "program": "our DFT code", "energy_above_hull_meV_per_atom": 6, "magnetic_order": "none"}, "notes_on_the_results": {"notes": ["Part of Sc 3d lies far down, among the s bands, which pull its lower mark down to −8.3 eV, so that isn't given as a value.", "Within 1.5 eV of the Fermi level the density of states, per eV and atom and averaged over about 0.1 eV, is highest (1.90) at the upper end of that range. Within 1.5 eV of the Fermi level it is lowest (0.019) at −1.45 eV.", "The remaining notes are on the crystal's structure and ground state.", "The crystal lies 6 meV per atom above another structure of this formula, one from Alexandria in space group P6_3/mmc."]}, "run_times": {"this_property": ["Our DFT code, r²SCAN single point with density of states (4 atoms, 11×11×11 k-mesh, 20×20×20 k-mesh for the density of states): 11 s on 16 vCPUs (AMD EPYC)."]}}